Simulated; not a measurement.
{"formula": "Nb3Au2", "space_group": "I4/mmm", "property": "Bader charges", "method": {"name": "r²SCAN, with Bader's analysis of the density", "program": "our DFT code", "known_error": "In our tests on over 100 crystals, our DFT code's and VASP's mean charges of an element differed by 0.01 e in the median, and by about 0.3 e at most, in perchlorates, where our DFT code's match a calculation with all the electrons."}, "notes": ["Sites are numbered by element in the order of the structure's list, and are given only where an element's atoms differ by 0.05 e or more.", "A Bader charge is not an oxidation state: in a salt it's usually smaller, and in an alloy it also counts how the atoms share the space.", "Our own script averages the atoms' charges, and gives any maximum of the density on a bond between two like atoms of a non-metal or metalloid to those atoms.", "Electrons between the atoms, as in an electride, count as an atom's unless the density has a maximum there.", "The values leave out spin–orbit coupling.", "The remaining notes are on the crystal's structure and ground state.", "A crystal with this formula and space group has been made, but this one began from another, predicted structure, and needn't have the same arrangement of atoms."], "values": {"mean_charges_e": {"Nb": 0.63, "Au": -0.95}, "charges_of_unlike_sites_e": {"Nb1": 0.95, "Nb2": 0.47}, "mean_basin_volumes_Å3": {"Nb": 15.9, "Au": 20.0}}, "structure": {"cell": {"a": 2.826, "c": 21.951}, "sites": [["Nb", "2a", 0, 0, 0], ["Nb", "4e", 0, 0, 0.1979], ["Au", "4e", 0, 0, 0.402]], "relaxed_in": "r²SCAN", "starting_structure": "a calculated one from the Alexandria database"}, "ground_state": {"method": "r²SCAN", "program": "our DFT code", "energy_above_hull_meV_per_atom": 57, "magnetic_order": "none"}, "notes_on_the_results": {"notes": ["The remaining notes are on the crystal's structure and ground state.", "The crystal lies 57 meV per atom above another structure of this formula, a measured one (COD 1510447) in space group I4/mmm too but with its atoms arranged differently."]}, "run_times": {"this_property": ["Our DFT code, r²SCAN single point with Bader charges (5 atoms, 1,323 k-points): 17 s on 4 vCPUs (AMD EPYC)."]}}